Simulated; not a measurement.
{"material": "amorphous Al₇₅Si₁₈Y₇ oxide", "family": "silicate glasses and oxynitrides", "design": {"base": "Al", "second": "Si", "second_percent": 18, "third": "Y", "third_percent": 7, "fourth": null, "fourth_percent": 0, "nitrogen": 0}, "nominal_atomic_percent": {"Al": 28.96, "O": 61.39, "Si": 6.95, "Y": 2.7}, "method": "The learned potential PET-MAD-S 1.6 cooled 6 melts of about 101 atoms (starting temperature 3100 to 3600 K) at 68 to 79 K/ps, with its pressure corrected to DFT's, to 45% of their starting temperature, and then to 300 K in a few ps. r²SCAN+rVV10 then relaxed each glass's atoms and volume at 0 K. Springs kept the hot anions from pairing. So fast a quench leaves more disorder than a real glass has, and the composition may really crystallise or unmix. VASP then calculated the cells in r²SCAN+rVV10 at one k-point, without spin. A cell counts as relaxed if no force is over 0.15 eV/Å. A learned potential proposes how the ions follow a strain or a field, and directions in which it slides are pinned. That can leave one cell's modulus a fifth too high. The moduli are Voigt's averages, an upper bound. Neighbours are counted within 1.32 times the cation's usual distance to its three nearest anions, and their means are over the cations. The mean bond length averages each kind of bond's median. The formation energy is from the elements' crystals and molecules, whose runs had their own cutoff and k-meshes, with no correction. The electrons' responses are plain r²SCAN's. The spectrum is of independent electrons on a finer mesh, with the empty bands raised by HSE06's shift. Tauc's line is fitted where α is 30,000 to 200,000 per cm, and no gap is given where it ends well below the cells' lowest transitions. The index is at 633 nm, from ε∞ in a finite field, with that spectrum's dispersion.", "check_against_measurements": {"summary": "Against measurements on dense films and bulk glasses of oxides and oxynitrides, this method's mean error, and its root-mean-square error in a change, were: density 1% low and 5% (45 cases); Young's modulus 18% low and 21% (29 cases); index 1% high and 3% (34 cases); dielectric constant κ 3% low and 37% (76 cases); Tauc gap 13% low and 23% (31 cases, and 1 with no value). Over amorphous materials of all sorts, they were 1% high and 2% for 50 bond lengths, and 1% high and 13% for 53 coordination numbers. No formation energy or thermal conductivity was compared.", "properties": {"density": {"bar": "met", "least_change_taken_as_resolved": "12%"}, "Young's modulus": {"bar": "missed, with an error in a change of 21% (23% among films), against a bar of 11% and 64% for predicting no change", "least_change_taken_as_resolved": "26%"}, "refractive index": {"bar": "missed, with an error in a change of 4.1% among films, against a bar of 3.5% and 19% for predicting no change", "least_change_taken_as_resolved": "7%"}, "dielectric constant κ": {"bar": "missed, with an error in a change of 37% (45% among films), against a bar of 15% and 90% for predicting no change", "least_change_taken_as_resolved": "45%"}, "Tauc gap": {"bar": "missed, with an error in a change of 23%, against a bar of 9% and 39% for predicting no change", "least_change_taken_as_resolved": "26%"}, "mean bond length": {"bar": "missed, with an error in a change of 2.7% among films, against a bar of 2% and 22% for predicting no change", "least_change_taken_as_resolved": "4%"}, "mean coordination number": {"bar": "missed, with an error in a change of 13% (15% among films), against a bar of 10% and 69% for predicting no change", "least_change_taken_as_resolved": "17%"}}}, "density_g_per_cm3": {"mean": 3.179, "standard_error": 0.031, "cells": 6}, "youngs_modulus_gpa": {"mean": 130.275, "standard_error": 6.8, "cells": 6}, "refractive_index": {"mean": 1.667, "standard_error": 0.007, "cells": 4}, "static_dielectric_constant": {"mean": 8.388, "standard_error": 0.204, "cells": 4}, "tauc_gap_ev": {"mean": 6.057, "standard_error": 0.077, "cells": 4}, "mean_coordination": {"mean": 4.56, "standard_error": 0.04, "cells": 6}, "mean_bond_length_angstrom": {"mean": 1.83, "standard_error": 0.003, "cells": 6}, "formation_energy_ev_per_atom": {"mean": -3.21, "standard_error": 0.005, "cells": 6}, "reuss_lower_bound_on_youngs_modulus_gpa": 115.602, "neighbours": {"Al": {"O": {"number": 4.486, "median_distance_angstrom": 1.805}}, "O": {"Al": {"number": 2.11, "median_distance_angstrom": 1.805}, "Si": {"number": 0.457, "median_distance_angstrom": 1.629}, "Y": {"number": 0.301, "median_distance_angstrom": 2.307}}, "Si": {"O": {"number": 4.048, "median_distance_angstrom": 1.629}}, "Y": {"O": {"number": 6.588, "median_distance_angstrom": 2.307}}}, "spectrum": {"note": "Near and below the gap it includes the defect states that so fast a quench leaves.", "photon_energy_ev": [5.1, 5.6, 6.1, 6.6, 7.1, 7.6, 8.1, 8.6, 9.1], "epsilon_2": [0.0, 0.008, 0.04, 0.115, 0.258, 0.472, 0.766, 1.156, 1.353]}, "notes_on_the_results": {"remarks": ["HSE06's highest filled and lowest empty levels at Γ, which may be a defect's, lie 5.49, 5.75, 5.57, 5.18 eV apart in the cells. It puts the six levels on each side of the gap 1.19 eV further apart, on average, than r²SCAN does.", "Tauc's line is fitted to the cells' mean r²SCAN spectrum of independent electrons, raised by that much, where α is 30,000 to 200,000 cm⁻¹. α first reaches 10,000 cm⁻¹ at 6.35 eV and 100,000 cm⁻¹ at 7.70 eV.", "The cells' own indices are 1.676, 1.677, 1.667, 1.646, and those cells' mean density is 3.195 g/cm³."]}, "run_times": ["melt and quench on the learned potential PET-MAD-S 1.6 (with VASP's single points, to correct its pressure), 6 runs (101 atoms): 5,600 to 7,130 s each on 4 vCPUs (AMD EPYC).", "r²SCAN+rVV10 relaxation in VASP, 6 runs (101 atoms): 239 to 402 s each on 16 vCPUs (AMD EPYC).", "r²SCAN response to a field in VASP, 4 runs (101 atoms): 560 to 1,079 s each on 16 vCPUs (AMD EPYC, Intel Xeon).", "r²SCAN+rVV10 force constants in VASP, 4 runs (101 atoms): 417 to 732 s each on 16 vCPUs (AMD EPYC, Intel Xeon).", "r²SCAN+rVV10 elastic constants in VASP, 6 runs (101 atoms): 600 to 984 s each on 16 vCPUs (AMD EPYC, Intel Xeon).", "HSE06 levels in VASP, 4 runs (101 atoms): 125 to 192 s each on 16 vCPUs (AMD EPYC, Intel Xeon).", "r²SCAN optical spectrum in VASP, 4 runs (101 atoms): 335 to 570 s each on 16 vCPUs (AMD EPYC, Intel Xeon)."]}